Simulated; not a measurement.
{"material": "HfSi₂ on InAs(001)", "family": "semiconductors under one contact", "design": {"semiconductor": "InAs", "face": "(001)", "contact": "HfSi2"}, "name": "HfSi₂ on InAs(001)", "semiconductor": "InAs", "semiconductor_face": "(001)", "contact": "HfSi2", "contact_structure": "C49", "contact_space_group": "Cmcm", "spin": "none, so any magnetic order is left out", "terminating_element": null, "segregated_element": null, "method": "Periodic cells of alternating semiconductor and contact, each with two interfaces and its own orientation of the contact, which takes the strain. The learned potential PET-MAD chose each cell's endings and arrangement. Our DFT code then relaxed all but the semiconductor's middle in r²SCAN (PAW, 480 eV). A barrier joins r²SCAN's Fermi level to the bulk's HSE06 band edges through the electrostatic potential in that middle, with spin–orbit coupling in the valence edge. It and the interface energy are means of the cell's two interfaces. The interface energy is against the bulk semiconductor and the strained contact, whose strain energy is the learned potential's, at the chemical potentials given, which are in the middle of any range that is left free, and against the pure element for any added atoms. That with no reservoir has each cell at the potentials that favour it least, of those that the two crystals allow. A relaxation has settled once its forces are under 0.12 eV/Å and the next step promises under 0.03 eV, or once they are under 0.35 eV/Å and two steps have gained under 0.03 eV.", "check_against_measurements": {"summary": "The calculated electron barriers were compared with 84 published values, for cleanly laid metals and a few silicides on 16 semiconductors, and their difference between two semiconductors under one contact was 0.42 eV off (root mean square), or 0.38 eV without two partly finished cases. Diamond, SiC, GaN and ZnO were then set aside, as their barriers had been 0.6 to 1.2 eV off in separate checks of changing the contact, and on the other eleven it was 0.30 eV off, against 0.58 eV for predicting none, with barriers that were 0.16 eV too low on average, and nearly 0.4 eV on ZnS, ZnTe and CdTe. The difference between two contacts on one III–V crystal was worse than predicting none, and so was that between two nitrides or other such compounds on Si or Ge. On Ge, counting a later comparison, six of the seven contacts that were calculated under 0.35 eV measure 0.49 to 0.60. The ordered alloys, InAs, GaSb, AlSb, AlP, BP, BAs, BeTe, CdSe, the polar faces of CdS, compound contacts on any of these but Si and Ge, hole barriers, interface energies and the effect of changing the face are unchecked.", "properties": {"electron barrier": {"bar": "missed, with an error in a change of 0.42 eV, against a bar of 0.40 and 1.50 for predicting no change, once two partly finished cases are counted", "least_change_taken_as_resolved": "0.45 eV"}}, "failed": {"a barrier's change between two contacts on one III–V crystal": "an error in a change of 0.22 eV, against a bar of 0.40 and 0.17 for predicting no change", "a barrier's change between two nitrides or other such compounds on Si or Ge": "an error in a change of 0.36 eV, against a bar of 0.40 and 0.26 for predicting no change"}}, "notes": ["arsenic's chemical potential is against its layers as r²SCAN relaxed them, which lie much further apart than in grey arsenic", "every interface is clean and at 0 K; the search lets the outer 3 to 4 Å of each crystal mix, which for a reactive metal can take up most or all of the contact, as that may be only 11 Å thick", "the search is short and can miss the lowest arrangement, and the barriers have no image lowering or band bending", "the k-mesh is shifted to leave out the zone's centre, so states at a band's very edge aren't sampled; a negative barrier means that the Fermi level lies in the band, and its size is rough", "VASP supplied the band edges' small steps from the k-mesh to the true extrema, and the spin–orbit shift"], "caution": "Some of these results are doubtful; see the notes after them.", "electron_barrier_eV": -0.39, "hole_barrier_eV": 0.64, "hse06_band_gap_eV": 0.25, "interface_energy_J_per_m2": 0.18, "interface_energy_with_no_reservoir_J_per_m2": 0.98, "values_are": "means over the cells", "cells_without_a_result": 0, "barrier_standard_error_eV": 0.14, "barrier_standard_error_is": "from the 0.14 eV by which such a contact's cells usually scatter", "chemical_potentials_against_the_elements_eV": {"In": -0.39, "As": -0.39, "Hf": -0.84, "Si": -0.42}, "cells": [{"contact_face": "(010)", "contact_strains_percent": [6.0, 5.7], "area_angstrom2": 74.6, "formula": "As38Hf21In32Si30", "electron_barrier_eV": -0.39, "hole_barrier_eV": 0.64, "interface_energy_J_per_m2": 0.18, "rough_electron_barriers_at_the_semiconductors_upper_and_lower_faces_from_the_field_in_its_middle_eV": [-0.47, -0.31], "k_mesh": [4, 4, 1], "largest_force_eV_per_angstrom": 0.083, "relaxation_settled": true, "thickest_mixed_layer_angstrom": 2.1, "contact_atoms": 51, "contact_atoms_over_3.6_angstrom_from_the_semiconductors": 22, "structure_from_the_learned_potential": {"lattice_angstrom": [[8.638, 0.0, 0.0], [0.0, 8.638, 0.0], [3.515, -0.236, 38.537]], "species": ["Si", "Si", "Si", "Si", "Si", "Si", "Si", "Si", "Si", "Si", "Hf", "Hf", "Hf", "Hf", "Hf", "As", "As", "As", "As", "As", "In", "In", "In", "In", "As", "As", "As", "As", "In", "In", "In", "In", "As", "As", "As", "As", "In", "In", "In", "In", "As", "As", "As", "As", "In", "In", "In", "In", "As", "As", "As", "As", "In", "In", "In", "In", "As", "As", "As", "As", "In", "In", "In", "In", "As", "As", "As", "As", "In", "In", "In", "In", "As", "As", "As", "As", "In", "In", "In", "Hf", "In", "As", "As", "As", "As", "As", "Hf", "Hf", "Hf", "Hf", "Hf", "Si", "Si", "Si", "Si", "Si", "Si", "Si", "Si", "Si", "Si", "Hf", "Hf", "Hf", "Hf", "Hf", "Si", "Si", "Si", "Si", "Si", "Si", "Si", "Si", "Si", "Si", "Hf", "Hf", "Hf", "Hf", "Hf"], "cartesian_positions_angstrom": [[4.321, 6.472, -16.526], [-0.0, 2.147, -16.513], [6.926, 5.612, -16.511], [5.155, 0.428, -16.508], [3.484, 3.865, -16.506], [1.715, 7.321, -16.51], [7.787, 8.196, -16.502], [0.856, 4.748, -16.5], [2.604, 1.278, -16.487], [6.04, 3.026, -16.487], [2.63, 5.578, -14.479], [6.024, 7.35, -14.479], [7.769, 3.874, -14.452], [0.88, 0.419, -14.452], [4.324, 2.144, -14.39], [1.702, 2.982, -13.632], [6.943, 1.31, -13.635], [5.195, 4.838, -13.605], [3.452, 8.091, -13.605], [0.0, 6.464, -13.382], [6.518, 6.22, -11.493], [2.114, 6.72, -11.494], [5.794, 1.978, -11.33], [2.846, 2.32, -11.329], [2.292, 4.516, -9.956], [6.35, 8.422, -9.954], [6.584, 4.126, -9.925], [2.055, 0.175, -9.924], [0.119, 4.302, -8.413], [8.52, 0.008, -8.411], [4.416, 4.362, -8.373], [4.222, 8.581, -8.372], [4.32, 6.471, -6.826], [4.319, 2.153, -6.902], [0.001, 6.473, -6.899], [0.001, 2.155, -6.883], [6.478, 2.16, -5.344], [6.478, 6.478, -5.344], [2.16, 2.16, -5.344], [2.16, 6.478, -5.344], [6.478, 4.319, -3.818], [6.478, 0.0, -3.818], [2.16, 4.319, -3.818], [2.16, 0.0, -3.818], [0.0, 0.0, -2.29], [0.0, 4.319, -2.29], [4.319, 0.0, -2.29], [4.319, 4.319, -2.29], [0.0, 2.16, -0.764], [0.0, 6.478, -0.764], [4.319, 2.16, -0.764], [4.319, 6.478, -0.764], [2.16, 6.478, 0.764], [2.16, 2.16, 0.764], [6.478, 6.478, 0.764], [6.478, 2.16, 0.764], [2.16, 0.0, 2.29], [2.16, 4.319, 2.29], [6.478, 0.0, 2.29], [6.478, 4.319, 2.29], [4.319, 4.319, 3.818], [4.319, 0.0, 3.818], [0.0, 4.319, 3.818], [0.0, 0.0, 3.818], [4.319, 6.478, 5.344], [4.319, 2.16, 5.344], [0.0, 6.478, 5.344], [0.0, 2.16, 5.344], [6.489, 2.286, 6.876], [6.458, 6.52, 6.856], [2.17, 2.119, 6.839], [2.154, 6.331, 6.842], [6.51, 0.087, 8.388], [6.593, 4.416, 8.464], [2.128, 4.236, 8.481], [2.127, 8.538, 8.522], [8.334, 7.445, 9.882], [4.404, 8.59, 9.942], [4.388, 4.391, 10.029], [0.035, 4.516, 10.174], [1.256, 1.812, 10.223], [3.605, 1.855, 11.961], [1.77, 5.375, 12.046], [7.011, 3.628, 12.063], [5.18, 7.087, 12.076], [0.046, 0.189, 12.244], [4.369, 4.498, 12.984], [7.822, 6.246, 12.988], [6.118, 1.046, 13.032], [0.926, 2.795, 13.038], [2.647, 7.93, 13.053], [6.095, 5.366, 15.045], [2.66, 3.633, 15.055], [4.372, 0.185, 15.064], [5.242, 2.775, 15.065], [0.053, 4.519, 15.067], [0.918, 7.075, 15.072], [7.816, 1.92, 15.074], [3.509, 6.222, 15.083], [1.803, 1.055, 15.082], [6.962, 7.953, 15.08], [1.787, 5.357, 17.14], [5.24, 7.089, 17.136], [3.522, 1.916, 17.143], [0.059, 0.182, 17.132], [6.963, 3.644, 17.13], [2.647, 7.96, 17.798], [6.105, 1.048, 17.797], [4.381, 4.5, 17.805], [0.924, 2.773, 17.796], [7.834, 6.229, 17.795], [0.92, 7.098, 19.309], [4.375, 0.19, 19.311], [2.655, 3.634, 19.314], [7.834, 1.915, 19.304], [6.113, 5.365, 19.312], [1.776, 1.052, 19.981], [5.255, 2.775, 19.984], [3.516, 6.232, 19.956], [0.07, 4.502, 19.965], [6.96, 7.962, 19.963]]}, "structure_relaxed_in_r2scan": {"lattice_angstrom": [[8.638, 0.0, 0.0], [0.0, 8.638, 0.0], [3.508, -0.242, 38.642]], "species": ["Si", "Si", "Si", "Si", "Si", "Si", "Si", "Si", "Si", "Si", "Hf", "Hf", "Hf", "Hf", "Hf", "As", "As", "As", "As", "As", "In", "In", "In", "In", "As", "As", "As", "As", "In", "In", "In", "In", "As", "As", "As", "As", "In", "In", "In", "In", "As", "As", "As", "As", "In", "In", "In", "In", "As", "As", "As", "As", "In", "In", "In", "In", "As", "As", "As", "As", "In", "In", "In", "In", "As", "As", "As", "As", "In", "In", "In", "In", "As", "As", "As", "As", "In", "In", "In", "Hf", "In", "As", "As", "As", "As", "As", "Hf", "Hf", "Hf", "Hf", "Hf", "Si", "Si", "Si", "Si", "Si", "Si", "Si", "Si", "Si", "Si", "Hf", "Hf", "Hf", "Hf", "Hf", "Si", "Si", "Si", "Si", "Si", "Si", "Si", "Si", "Si", "Si", "Hf", "Hf", "Hf", "Hf", "Hf"], "cartesian_positions_angstrom": [[4.322, 6.467, -16.555], [0.004, 2.147, -16.544], [6.931, 5.618, -16.534], [5.148, 0.431, -16.532], [3.495, 3.863, -16.531], [1.709, 7.317, -16.535], [7.793, 8.192, -16.519], [0.85, 4.742, -16.52], [2.595, 1.272, -16.518], [6.045, 3.027, -16.521], [2.651, 5.581, -14.512], [5.991, 7.351, -14.51], [7.784, 3.861, -14.485], [0.859, 0.433, -14.485], [4.321, 2.147, -14.422], [1.723, 2.964, -13.637], [6.918, 1.332, -13.638], [5.23, 4.858, -13.608], [3.412, 8.073, -13.608], [0.003, 6.467, -13.359], [6.55, 6.196, -11.501], [2.087, 6.747, -11.5], [5.783, 1.972, -11.341], [2.858, 2.333, -11.339], [2.283, 4.53, -9.944], [6.357, 8.414, -9.944], [6.58, 4.117, -9.904], [2.06, 0.19, -9.904], [0.115, 4.3, -8.416], [8.524, 0.011, -8.415], [4.411, 4.377, -8.383], [4.229, 8.571, -8.383], [4.319, 6.474, -6.812], [4.319, 2.156, -6.903], [0.0, 6.475, -6.887], [0.0, 2.156, -6.867], [6.478, 2.16, -5.344], [6.478, 6.478, -5.344], [2.16, 2.16, -5.344], [2.16, 6.478, -5.344], [6.478, 4.319, -3.818], [6.478, 0.0, -3.818], [2.16, 4.319, -3.818], [2.16, 0.0, -3.818], [0.0, 0.0, -2.29], [0.0, 4.319, -2.29], [4.319, 0.0, -2.29], [4.319, 4.319, -2.29], [0.0, 2.16, -0.764], [0.0, 6.478, -0.764], [4.319, 2.16, -0.764], [4.319, 6.478, -0.764], [2.16, 6.478, 0.764], [2.16, 2.16, 0.764], [6.478, 6.478, 0.764], [6.478, 2.16, 0.764], [2.16, 0.0, 2.29], [2.16, 4.319, 2.29], [6.478, 0.0, 2.29], [6.478, 4.319, 2.29], [4.319, 4.319, 3.818], [4.319, 0.0, 3.818], [0.0, 4.319, 3.818], [0.0, 0.0, 3.818], [4.319, 6.478, 5.344], [4.319, 2.16, 5.344], [0.0, 6.478, 5.344], [0.0, 2.16, 5.344], [6.494, 2.296, 6.889], [6.456, 6.546, 6.865], [2.17, 2.116, 6.848], [2.151, 6.312, 6.854], [6.533, 0.103, 8.378], [6.586, 4.441, 8.431], [2.125, 4.211, 8.47], [2.137, 8.534, 8.475], [8.392, 7.462, 9.878], [4.414, 8.577, 9.946], [4.396, 4.398, 10.048], [0.021, 4.502, 10.166], [1.276, 1.758, 10.262], [3.607, 1.816, 11.991], [1.75, 5.365, 12.026], [7.014, 3.612, 12.036], [5.166, 7.118, 12.096], [0.044, 0.175, 12.236], [4.372, 4.495, 12.989], [7.831, 6.244, 13.022], [6.115, 1.046, 13.068], [0.904, 2.808, 13.059], [2.647, 7.914, 13.078], [6.097, 5.372, 15.052], [2.666, 3.627, 15.066], [4.371, 0.174, 15.088], [5.247, 2.766, 15.082], [0.044, 4.515, 15.079], [0.903, 7.072, 15.093], [7.831, 1.933, 15.091], [3.504, 6.217, 15.093], [1.805, 1.042, 15.096], [6.95, 7.949, 15.097], [1.781, 5.353, 17.156], [5.234, 7.083, 17.163], [3.514, 1.91, 17.165], [0.052, 0.179, 17.155], [6.963, 3.646, 17.151], [2.642, 7.954, 17.812], [6.098, 1.046, 17.808], [4.377, 4.498, 17.822], [0.918, 2.771, 17.807], [7.83, 6.226, 17.812], [0.917, 7.089, 19.374], [4.374, 0.181, 19.369], [2.643, 3.632, 19.375], [7.827, 1.907, 19.362], [6.106, 5.366, 19.381], [1.772, 1.04, 20.036], [5.253, 2.776, 20.038], [3.504, 6.226, 20.024], [0.059, 4.493, 20.032], [6.956, 7.96, 20.033]]}}], "notes_on_the_results": {"notes": ["in cell 1 the two interfaces together are rich in the semiconductor's anions, as the search could choose among a face's endings and add atoms; a real contact with fewer to draw on could have another barrier", "at electron barriers under 0.11 eV the Fermi level is inside r²SCAN's own conduction band, whose electrons may hold the barrier up", "in its cell the two crystals have mixed, so the interface isn't abrupt: the barrier there is that of the mixed layer found, and not of the contact's own crystal and face, and the interface energy includes the heat of that reaction, as far as this thin cell and short search let it go", "the search could add or remove atoms at the chemical potentials given, as if from a reservoir, and the interface energy includes what that gained; had the two crystals been their only source, with pure elements left over, the same cells would give 0.98 J/m², or less if those elements reacted in turn"]}, "run_times": ["structure search with the learned potential PET-MAD, 2 runs (121 to 168 atoms): 997 to 1,232 s each on 16 vCPUs (AMD EPYC).", "r²SCAN relaxation in our DFT code (121 atoms): 119 s on 16 vCPUs (AMD EPYC).", "r²SCAN single point in our DFT code (121 atoms): 919 s on 16 vCPUs (AMD EPYC)."]}